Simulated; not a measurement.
{"formula": "SnTaF7", "space_group": "P2_1/m", "property": "infrared spectrum", "method": {"name": "r²SCAN, from the harmonic vibrations at Γ and the Born charges", "program": "dft", "known_error": "In our tests of r²SCAN on 200 measured infrared and Raman lines of 41 crystals, half of the frequencies were within 1.6% and nine in ten within 7%, soft ones worst, but no intensity was compared with a measurement."}, "notes": ["By symmetry, the optical modes are 16Ag + 11Bg, seen in Raman spectra alone; and 10Au + 14Bu, seen in infrared spectra alone.", "Only a few kinds of bond are examined in naming a mode's motion, so it may also stretch others.", "The lines are at their harmonic, transverse frequencies, and a negative one is imaginary. Stability away from Γ wasn't calculated. Intensities are areas, averaged over directions and for a mole of the formula as it's written. A relative one has the largest as 100, and is null where symmetry forbids the line. Brackets give the direction of the field that is absorbed. Only the main shares of the kinetic energy are given.", "The values leave out spin–orbit coupling.", "The remaining notes are on the crystal's structure and ground state.", "The gap of a halide in r²SCAN is typically 25 to 35% too narrow, by our tests.", "With spin–orbit coupling a gap in r²SCAN is usually too narrow, so it needn't be nearer the real one than the gap without."], "caution": "Some of these results are doubtful; see the notes after them.", "values": {"infrared_active_lines": 24, "strongest_line_cm-1": null, "as_calculated_for_the_unstable_structure": {"strongest_line_cm-1": 454, "its_intensity_km_per_mol": 470, "total_intensity_km_per_mol": 3595, "highest_polar_longitudinal_frequency_cm-1": 685, "lines": [{"frequency_cm-1": -32, "symmetry": "Au (∥ b)", "relative_intensity": 65, "raman_active": false, "kinetic_energy": "Sn 53%, F 42%", "motion": "stretches Sn–F"}, {"frequency_cm-1": -23, "symmetry": "Bg", "relative_intensity": null, "raman_active": true, "kinetic_energy": "F 90%", "motion": "turns TaF₇ groups"}, {"frequency_cm-1": 47, "symmetry": "Ag", "relative_intensity": null, "raman_active": true, "kinetic_energy": "Ta 49%, F 31%, Sn 20%", "motion": "shifts TaF₇ groups"}, {"frequency_cm-1": 57, "symmetry": "Bg", "relative_intensity": null, "raman_active": true, "kinetic_energy": "Sn 83%"}, {"frequency_cm-1": 63, "symmetry": "Ag", "relative_intensity": null, "raman_active": true, "kinetic_energy": "Ta 40%, F 34%, Sn 26%", "motion": "shifts TaF₇ groups"}, {"frequency_cm-1": 67, "symmetry": "Bu (⊥ b)", "relative_intensity": 13, "raman_active": false, "kinetic_energy": "F 59%, Sn 36%"}, {"frequency_cm-1": 79, "symmetry": "Au (∥ b)", "relative_intensity": 3, "raman_active": false, "kinetic_energy": "F 83%, Sn 16%", "motion": "turns TaF₇ groups"}, {"frequency_cm-1": 81, "symmetry": "Ag", "relative_intensity": null, "raman_active": true, "kinetic_energy": "Sn 53%, F 47%"}, {"frequency_cm-1": 87, "symmetry": "Ag", "relative_intensity": null, "raman_active": true, "kinetic_energy": "F 52%, Sn 37%"}, {"frequency_cm-1": 88, "symmetry": "Bg", "relative_intensity": null, "raman_active": true, "kinetic_energy": "Ta 53%, F 47%", "motion": "shifts TaF₇ groups"}, {"frequency_cm-1": 106, "symmetry": "Bu (⊥ b)", "relative_intensity": 29, "raman_active": false, "kinetic_energy": "F 52%, Sn 44%"}, {"frequency_cm-1": 108, "symmetry": "Au (∥ b)", "relative_intensity": 4, "raman_active": false, "kinetic_energy": "F 100%", "motion": "bends TaF₇ groups"}, {"frequency_cm-1": 111, "symmetry": "Bg", "relative_intensity": null, "raman_active": true, "kinetic_energy": "F 99%", "motion": "turns TaF₇ groups"}, {"frequency_cm-1": 123, "symmetry": "Ag", "relative_intensity": null, "raman_active": true, "kinetic_energy": "F 71%, Sn 25%"}, {"frequency_cm-1": 130, "symmetry": "Bg", "relative_intensity": null, "raman_active": true, "kinetic_energy": "F 99%", "motion": "bends TaF₇ groups"}, {"frequency_cm-1": 131, "symmetry": "Au (∥ b)", "relative_intensity": 0, "raman_active": false, "kinetic_energy": "F 99%", "motion": "turns TaF₇ groups"}, {"frequency_cm-1": 137, "symmetry": "Bu (⊥ b)", "relative_intensity": 56, "raman_active": false, "kinetic_energy": "F 71%, Sn 29%"}, {"frequency_cm-1": 163, "symmetry": "Ag", "relative_intensity": null, "raman_active": true, "kinetic_energy": "F 56%, Sn 30%", "motion": "bends TaF₇ groups"}, {"frequency_cm-1": 183, "symmetry": "Bu (⊥ b)", "relative_intensity": 3, "raman_active": false, "kinetic_energy": "F 55%, Sn 27%, Ta 18%", "motion": "bends TaF₇ groups"}, {"frequency_cm-1": 229, "symmetry": "Bg", "relative_intensity": null, "raman_active": true, "kinetic_energy": "F 97%", "motion": "bends TaF₇ groups"}, {"frequency_cm-1": 230, "symmetry": "Au (∥ b)", "relative_intensity": 39, "raman_active": false, "kinetic_energy": "F 62%, Ta 35%", "motion": "bends TaF₇ groups"}, {"frequency_cm-1": 242, "symmetry": "Bu (⊥ b)", "relative_intensity": 58, "raman_active": false, "kinetic_energy": "F 60%, Ta 34%", "motion": "bends TaF₇ groups"}, {"frequency_cm-1": 243, "symmetry": "Ag", "relative_intensity": null, "raman_active": true, "kinetic_energy": "F 89%", "motion": "bends TaF₇ groups"}, {"frequency_cm-1": 245, "symmetry": "Bg", "relative_intensity": null, "raman_active": true, "kinetic_energy": "F 88%", "motion": "bends TaF₇ groups"}, {"frequency_cm-1": 253, "symmetry": "Ag", "relative_intensity": null, "raman_active": true, "kinetic_energy": "F 72%, Ta 25%", "motion": "bends TaF₇ groups"}, {"frequency_cm-1": 261, "symmetry": "Bu (⊥ b)", "relative_intensity": 53, "raman_active": false, "kinetic_energy": "F 74%, Ta 25%", "motion": "bends TaF₇ groups"}, {"frequency_cm-1": 266, "symmetry": "Au (∥ b)", "relative_intensity": 0, "raman_active": false, "kinetic_energy": "F 98%", "motion": "bends TaF₇ groups"}, {"frequency_cm-1": 268, "symmetry": "Au (∥ b)", "relative_intensity": 2, "raman_active": false, "kinetic_energy": "F 100%", "motion": "bends TaF₇ groups"}, {"frequency_cm-1": 271, "symmetry": "Ag", "relative_intensity": null, "raman_active": true, "kinetic_energy": "F 88%", "motion": "bends TaF₇ groups"}, {"frequency_cm-1": 299, "symmetry": "Bg", "relative_intensity": null, "raman_active": true, "kinetic_energy": "F 88%", "motion": "bends TaF₇ groups"}, {"frequency_cm-1": 302, "symmetry": "Bu (⊥ b)", "relative_intensity": 0, "raman_active": false, "kinetic_energy": "F 98%", "motion": "bends TaF₇ groups"}, {"frequency_cm-1": 318, "symmetry": "Ag", "relative_intensity": null, "raman_active": true, "kinetic_energy": "F 85%", "motion": "bends TaF₇ groups"}, {"frequency_cm-1": 320, "symmetry": "Bu (⊥ b)", "relative_intensity": 4, "raman_active": false, "kinetic_energy": "F 93%", "motion": "bends TaF₇ groups"}, {"frequency_cm-1": 331, "symmetry": "Au (∥ b)", "relative_intensity": 5, "raman_active": false, "kinetic_energy": "F 99%", "motion": "bends TaF₇ groups"}, {"frequency_cm-1": 358, "symmetry": "Bg", "relative_intensity": null, "raman_active": true, "kinetic_energy": "F 99%", "motion": "bends TaF₇ groups"}, {"frequency_cm-1": 360, "symmetry": "Bu (⊥ b)", "relative_intensity": 7, "raman_active": false, "kinetic_energy": "F 99%", "motion": "bends TaF₇ groups"}, {"frequency_cm-1": 366, "symmetry": "Ag", "relative_intensity": null, "raman_active": true, "kinetic_energy": "F 99%", "motion": "bends TaF₇ groups"}, {"frequency_cm-1": 400, "symmetry": "Ag", "relative_intensity": null, "raman_active": true, "kinetic_energy": "F 100%", "motion": "stretches Ta–F antisymmetrically"}, {"frequency_cm-1": 406, "symmetry": "Bu (⊥ b)", "relative_intensity": 59, "raman_active": false, "kinetic_energy": "F 100%", "motion": "stretches Ta–F antisymmetrically"}, {"frequency_cm-1": 407, "symmetry": "Bg", "relative_intensity": null, "raman_active": true, "kinetic_energy": "F 96%", "motion": "stretches Ta–F antisymmetrically"}, {"frequency_cm-1": 412, "symmetry": "Au (∥ b)", "relative_intensity": 50, "raman_active": false, "kinetic_energy": "F 98%", "motion": "stretches Ta–F antisymmetrically"}, {"frequency_cm-1": 425, "symmetry": "Ag", "relative_intensity": null, "raman_active": true, "kinetic_energy": "F 99%", "motion": "stretches Ta–F antisymmetrically"}, {"frequency_cm-1": 443, "symmetry": "Bu (⊥ b)", "relative_intensity": 59, "raman_active": false, "kinetic_energy": "F 98%", "motion": "stretches Ta–F antisymmetrically"}, {"frequency_cm-1": 454, "symmetry": "Bu (⊥ b)", "relative_intensity": 100, "raman_active": false, "kinetic_energy": "F 93%", "motion": "stretches Ta–F antisymmetrically"}, {"frequency_cm-1": 474, "symmetry": "Ag", "relative_intensity": null, "raman_active": true, "kinetic_energy": "F 90%", "motion": "stretches Ta–F antisymmetrically"}, {"frequency_cm-1": 580, "symmetry": "Ag", "relative_intensity": null, "raman_active": true, "kinetic_energy": "F 88%", "motion": "stretches Ta–F antisymmetrically"}, {"frequency_cm-1": 598, "symmetry": "Bu (⊥ b)", "relative_intensity": 71, "raman_active": false, "kinetic_energy": "F 89%", "motion": "stretches Ta–F antisymmetrically"}, {"frequency_cm-1": 612, "symmetry": "Au (∥ b)", "relative_intensity": 75, "raman_active": false, "kinetic_energy": "F 89%", "motion": "stretches Ta–F antisymmetrically"}, {"frequency_cm-1": 622, "symmetry": "Bg", "relative_intensity": null, "raman_active": true, "kinetic_energy": "F 87%", "motion": "stretches Ta–F antisymmetrically"}, {"frequency_cm-1": 667, "symmetry": "Bu (⊥ b)", "relative_intensity": 11, "raman_active": false, "kinetic_energy": "F 99%", "motion": "stretches Ta–F"}, {"frequency_cm-1": 668, "symmetry": "Ag", "relative_intensity": null, "raman_active": true, "kinetic_energy": "F 100%", "motion": "stretches Ta–F symmetrically"}]}}, "structure": {"cell": {"a": 5.009, "b": 7.32, "c": 6.743, "beta": 92.66}, "sites": [["Sn", "2e", -0.0715, 0.25, 0.323], ["Ta", "2e", 0.4555, 0.25, 0.7972], ["F", "2e", 0.1607, 0.25, 0.9637], ["F", "2e", 0.5815, 0.25, 0.5115], ["F", "2e", 0.6205, 0.25, 0.0806], ["F", "4f", 0.2096, 0.0693, 0.6578], ["F", "4f", 0.3179, 0.545, 0.1981]], "relaxed_in": "r²SCAN", "starting_structure": "a calculated one from the Open Quantum Materials Database"}, "ground_state": {"method": "r²SCAN", "program": "dft", "energy_above_hull_meV_per_atom": 0, "magnetic_order": "none"}, "notes_on_the_results": {"notes": ["No line or strength counts as a value, since the structure is unstable.", "The Born charges, as means over directions and each element's atoms, are 3.45 for Sn, 5.68 for Ta and −1.30 for F. A line's dipole needn't follow from the mean Born charges, since their principal values run from −3.09 to −0.51 for F.", "An imaginary frequency means that in r²SCAN the crystal would distort along that vibration. Moving the atoms along the vibration at 32i cm⁻¹ would lower the space group to P2_1.", "The remaining notes are on the crystal's structure and ground state.", "The crystal's relaxation moved far from the starting structure."]}, "run_times": {"this_property": ["r²SCAN DFPT Γ-point phonons, permittivity and Born charges with their ground state (18 atoms, 40 k-points, further k-points of its own for the field's response): 40 s on 16 vCPUs (AMD EPYC)."]}}